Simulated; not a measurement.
{"formula": "TiFeP", "space_group": "Pnma", "property": "phonon-limited electrical resistivity", "method": {"name": "An attempt at harmonic phonons and their coupling to the electrons by linear response in r²SCAN, without spin–orbit coupling, and then at the Boltzmann equation, whose result our own script scales to the converged plasma energy", "program": "dft", "known_error": "In our tests it gave 0.35 to 1.6 times the measured resistivities of 37 compounds, and typically 0.85 times."}, "notes": ["The DFT code relaxed the crystal again in r²SCAN, where its volume is 4.1% smaller, its cell's proportions change by 12% and its atoms move by up to 0.14 Å. Linear response gave its harmonic phonons and their coupling to the electrons, on a mesh that stands for a supercell 12 Å wide. The electrons' smearing of 0.4 eV, with which the phonons were calculated, can hide a weak charge-density wave. For the sums over the Fermi surface, the phonons and their coupling were interpolated onto a much denser mesh.", "By Drude's formula, the resistivity is scaled from the plasma energy on the Fermi surface's mesh to the converged one. The mean free path isn't scaled, and its change with the mesh isn't given. With an eighth of the points on the mesh for the Fermi surface, the resistivity comes out within 1%, and the wire's differs by under 1%. The full mesh's density of states is within 3% of the converged one. The phonons' own mesh wasn't refined. At q = (0, 0, 0.5), q = (0, 0.5, 0.5), q = (0.5, 0, 0) and q = (0.5, 0.5, 0) in the reciprocal axes of the cell that is given, where a distortion would double the primitive cell, the phonons are merely interpolated, so an instability there could be missed.", "Spin fluctuations are left out, and if they are strong here they would add to the resistivity.", "The remaining notes are on the crystal's structure and ground state.", "r²SCAN puts the magnetic metals Cr, Fe and Co too low in energy beside many of their compounds, so one that has been made can seem unstable, most of all where that element is among its competing phases.", "r²SCAN can give a metal moments that are too large, or that the real one lacks, and can choose the wrong order."], "caution": "Some of these results are doubtful; see the notes after them.", "structure": {"cell": {"a": 6.115, "b": 3.433, "c": 7.19}, "sites": [["Ti", "4c", 0.0344, 0.25, 0.1691], ["Fe", "4c", 0.1356, 0.25, 0.5634], ["P", "4c", 0.2604, 0.25, 0.8688]], "relaxed_in": "r²SCAN", "starting_structure": "a calculated one from the Materials Project"}, "values": {"resistivity_300K_microohm_cm": null}, "ground_state": {"method": "r²SCAN", "program": "dft", "energy_above_hull_meV_per_atom": 16, "magnetic_order": "antiferromagnetic"}, "notes_on_the_results": {"notes": ["No value is given. The ground state has moments, which a run in PBEsol didn't keep, and this calculation is of the crystal without them.", "The run's numbers follow all the same. They may be far off.", "By the Boltzmann equation, phonons give a perfect crystal 94.9 μΩ cm at 300 K, as the inverse of its mean conductivity. It is 140 along a, 107 along b and 66.2 along c.", "Carriers, in r²SCAN: a plasma energy of 2.62 eV, 0.82 states per eV per atom at the Fermi level, and a root mean square speed of 0.20 × 10⁶ m/s. The plasma energy is a root mean square over directions. It is 2.05 along a, 2.50 along b and 3.18 along c. The density of states is averaged over much less than 0.1 eV, and a mean over that range differs from it.", "Scattering: λ = 0.57, and λ_tr = 0.60 with each collision counted by how much it turns the current. Half of λ_tr comes from phonons under 26.6 meV. The lifetime, by Drude's formula, is 7.53 fs.", "In μΩ cm, the resistivity is 1207 λ_tr over the square of the plasma energy in eV, times 0.90 for how fully 300 K excites the phonons, and times 1.00 for the rest: the current favours the states that scatter least, and the bands change within kT of the Fermi level. With only the temperature and the phonons' excitation changed, as in Ziman's formula, it rises by 0.402% per K at 300 K, and falls to 8.80 μΩ cm at 77 K, where that formula errs high. Half of the resistivity at 77 K comes from phonons under 21.2 meV.", "The mean free path, weighted by the current, is 1.71 nm. That is so short that a real crystal's resistivity would begin to saturate, below this value. A square wire 8 nm wide along c, the best of three directions at right angles, would have 75.4 μΩ cm, if its walls scatter every electron diffusely. Wires in other directions may differ: in our two tests on cubic metals, they gave up to 7% more in NiAl, and about twice as much in ReO₃.", "The remaining notes are on the crystal's structure and ground state.", "The crystal lies 16 meV per atom above another structure of this formula, one from the Materials Project in space group P-62m."]}, "run_times": {"this_property": ["r²SCAN single point, 2 runs (12 atoms): 6 s (60 k-points) and 24 s (600 k-points) on 4 vCPUs (AMD EPYC).", "r²SCAN relaxation, 2 runs (12 atoms): 8 s (240 k-points, 2 steps) and 12 s (270 k-points, 8 steps) on 16 vCPUs (AMD EPYC).", "r²SCAN DFPT electron–phonon coupling with its ground state, Boltzmann resistivity and Eliashberg equations (12 atoms, 216 k-points, 8-point q-mesh, 4,096-point fine k- and q-mesh): 49 min on 60 vCPUs (Intel Xeon).", "Together these used 49 vCPU-hours."]}}